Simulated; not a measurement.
{"formula": "V3Sb(PO4)4", "space_group": "Pm", "property": "Mössbauer parameters", "of": {"nucleus": "121Sb"}, "method": {"name": "r²SCAN", "program": "dft", "known_error": "In our tests its isomer shifts missed 16 measured ones by 0.5 mm/s on average, and its quadrupole couplings missed 83 measured ones of various elements, three of them Sb's, by 10% in the median."}, "notes": ["The parameters are for atoms at rest. Velocities are for the γ ray of 37.13 keV. They are calculated without the U, on the structure and in the magnetic order that r²SCAN+U gave. The coupling is eQVzz, for the ground level's tabulated quadrupole moment Q of −543 mb (Stone, IAEA, INDC(NDS)-0833, 2021).", "The hyperfine field rests on the calculated magnetic order, leaves out its orbital and dipolar parts, and isn't given as a value. At Sb in Pd₂MnSb it was 15% too large (Phys. Rev. C 13, OSTI 7362589).", "The isomer shift is against InSb, from the density at the nucleus by a straight line that is fitted to the measured shifts of 16 sites. In our tests that line put InSb itself at +0.47 mm/s, and not at zero. How well it ranks similar crystals hasn't been tested.", "Spin–orbit coupling is left out, which can move the gradients at and beside Sb. In our tests it moved some heavy elements' by next to nothing, and Bi's in Bi₂Se₃ by over half.", "The gradients are those of the magnetic state, whose order, uneven filling of the orbitals or slight distortion can give a site a gradient or an asymmetry that the structure's symmetry forbids.", "The remaining notes are on the crystal's structure and ground state.", "In our tests on oxides, the gap in r²SCAN with a U missed measured ones by 0.5 eV on average, and was about as often too wide as too narrow.", "r²SCAN+U can choose the wrong magnetic order, or give one to a crystal that really has none."], "caution": "The crystal's structure or ground state is in some doubt; see the notes after the results.", "values": {"sites": {"Sb": {"isomer_shift_mm_per_s": -10.87, "quadrupole_coupling_mm_per_s": 4.57, "Vzz_1e21_V_per_m2": -10.4, "asymmetry": 0.53, "Vzz_axis": "at 24° to its shortest bond (to O)", "contact_hyperfine_field_T": null}}}, "structure": {"cell": {"a": 4.932, "b": 5.811, "c": 10.442, "beta": 85.66}, "sites": [["V", "1a", 0, 0, 0], ["V", "1a", 0.4346, 0, 0.5299], ["V", "1b", 0.508, 0.5, 0.9619], ["Sb", "1b", 0.9578, 0.5, 0.4566], ["P", "1a", 0.5883, 0, 0.8315], ["P", "1a", 0.8806, 0, 0.3366], ["P", "1b", 0.0489, 0.5, 0.1178], ["P", "1b", 0.4065, 0.5, 0.659], ["O", "1a", 0.1632, 0, 0.3834], ["O", "1a", 0.2815, 0, 0.8608], ["O", "1a", 0.6608, 0, 0.6883], ["O", "1a", 0.8667, 0, 0.1926], ["O", "1b", 0.0998, 0.5, 0.2573], ["O", "1b", 0.3388, 0.5, 0.8015], ["O", "1b", 0.7122, 0.5, 0.6268], ["O", "1b", 0.7494, 0.5, 0.0975], ["O", "2c", 0.2048, 0.2952, 0.0476], ["O", "2c", 0.278, 0.2871, 0.5953], ["O", "2c", 0.7067, 0.2027, 0.4056], ["O", "2c", 0.7266, 0.2032, 0.9033]], "relaxed_in": "r²SCAN+U (U = 1 eV on V)", "starting_structure": "a calculated one from the Materials Project"}, "ground_state": {"method": "r²SCAN+U", "program": "dft", "energy_above_hull_meV_per_atom": 86, "magnetic_order": "ferromagnetic", "kind_of_order_is_decided_in_this_method": false}, "notes_on_the_results": {"notes": ["At Sb the calculation gives a contact hyperfine field of −1.0 T, counted as positive along the crystal's net spin moment.", "By Löwdin's projections, Sb's valence shell holds 1.88 s and 1.52 p electrons, of which the p orbital along the axis of Vzz holds 0.53 electrons, and the two across it 0.50 each on average. These counts move charge from anions to cations, so they compare only between sites with like neighbours, and to about 0.03 electron. In our tests an imbalance of under 0.2 electron followed the gradient poorly. In a few test crystals an s electron was worth about −19 mm/s of shift, and a p electron +1.", "The remaining notes are on the crystal's structure and ground state.", "The magnetic order is undecided, since the lowest states are too close to rank with confidence.", "The electrons with a U may settle in several states, and this is the lowest that a search found in this cell."]}, "run_times": {"this_property": ["r²SCAN single point (24 atoms, 36 k-points, spin-polarised): 36 s on 4 vCPUs (AMD EPYC).", "r²SCAN single point, 2 runs (24 atoms, 140 k-points, spin-polarised): 62 to 70 s each on 16 vCPUs (AMD EPYC).", "r²SCAN single point with electric field gradients (24 atoms, 140 k-points, spin-polarised): 68 s on 16 vCPUs (AMD EPYC).", "Together these used 56 vCPU-minutes."]}}